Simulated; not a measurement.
{"material": "amorphous SiO₂/largely crystalline HfO₂ with an oxide layer of Bi, at 3.6×10¹⁴ cations/cm²", "family": "thinner and thicker dipole layers between amorphous silica and largely crystalline hafnia", "design": {"dopant": "Bi", "codopant": null, "share": 50, "cations": 4}, "added_cations_1e14_per_cm2": {"Bi": 3.63}, "method": "Learned potentials made this structure. NEP89 quenched the two films, and PET-MAD relaxed them, and then, with every mass set to 25 u, melted the middle of the stack at 5000 K, held it at 3200 K for 4.5 ps, cooled it to 1400 K in 9 ps and then to 100 K, and relaxed it. r²SCAN at 500 eV (PAW, Γ point, dipole correction) then relaxed it for up to 12 steps, towards 0.12 eV/Å. Atoms tagged 0 stayed where the potentials put them, and those tagged 2 moved as one body. The undoped stacks' and crystalline oxides' values were calculated beforehand in the DFT code, with the same PAW files. A threshold shift is the vacuum step of a blank, which is the same stack with a layer of HfO₂, less this stack's. The blank's layer has as many cations as this one. What HSE06 adds to the blank is taken from a blank with eight. No cell was tested for whether bonds still join the silica to the hafnia.", "check_against_measurements": "At this dose the method failed its check. With La, Al and Y, mean shifts from the blank were 0.165 V off, where predicting no shift gives 0.166, though the three came out in the measured order. From the stack with no layer, which wasn't the check's zero, they were 0.05 V off. The measured values were interpolated or scaled from other doses, and the other elements and quantities are unchecked at this one. No measured shift was compared for Bi.", "limits": "There is no silicon channel, gate metal or fixed charge, and the layer was put at the interface by hand. The potentials have no explicit long-range electrostatics. PET-MAD's energies favour large dipoles more than r²SCAN's do, so it probably exaggerates differences between layers. The slab's free faces can set its gap. The melt's height is fixed by an assumed volume for each oxide, which the added thickness mostly repeats.", "note": "This is one small glass. Its step scatters from glass to glass by 0.6 to 1.2 V, depending on the layer, so only the mean of many is a prediction. A state's shares are as the DFT code divides it among the atoms, and another division would give other shares.", "zero_of_the_shifts": "The blank only adds HfO₂ to HfO₂, which should shift nothing, yet its vacuum step lies 0.21 ± 0.05 V from that of the stack with no layer, for an unknown cause. So the zero of these shifts is unsure by about that much, and those from the blank were mostly more negative than the measured ones.", "threshold_shift_of_all_cells_V": {"mean": -0.483, "standard_error": 0.069, "cells": 128, "mean_from_the_stack_with_no_layer": -0.269}, "r2SCAN": {"vacuum_step_hafnia_less_silica_eV": -1.476, "slab_gap_eV": 1.568, "highest_filled_state_shares": {"Si": 0.06, "O": 0.93, "Hf": 0.0, "Bi": 0.0}, "lowest_empty_state_shares": {"Si": 0.04, "O": 0.42, "Hf": 0.01, "Bi": 0.54}, "threshold_shift_V": 0.075, "largest_force_left_eV_per_angstrom": 0.074, "dopants": {"Bi": {"effective_coordination_number": 3.2, "oxygen_bond_angstrom": 2.163, "share_of_its_oxygens_on_Si": 0.69, "share_of_its_oxygens_on_Hf": 0.46}}, "Si_O_Si_bridges": 42, "oxygens_on_one_Si": 12, "O_O_bonds": 0}, "structure_from_the_learned_potentials": {"cell_angstrom": [10.5, 10.5, 28.0], "elements": "Si O O Si Si Si Si O O Si Si O Si O O O O O O Si O O Si O O O O Si O Si O Si O O O O O O Si O O O Si O Si O Si Si O Si O Si Si O O Si O O O O O O O Si O Si O O O O O O O O O Hf Hf Hf O O O Hf O Hf O Hf O Hf Hf Hf O O O Hf O O Hf Hf O O Hf Hf O O O Hf O O Hf O O Hf O O O O O Hf Hf O O Hf O O Hf O O Hf Hf O O O O O O O O O O O Hf O O O Bi O Bi O O O O Bi Bi O", "tags": "0001100000110101011101100110010111110111010011111000110111100100101010101212122222122221221121121121212111221112112121221122122221112112112111221111111111", "positions_angstrom": [[0.76, 0.581, 5.897], [4.452, 4.374, 8.063], [8.65, 3.185, 6.786], [3.584, 3.429, 12.209], [10.309, 4.916, 10.365], [4.683, 7.5, 6.596], [5.706, 1.906, 5.989], [0.191, 9.733, 6.603], [2.17, 0.05, 5.244], [8.631, 1.666, 6.197], [6.31, 6.92, 10.578], [4.713, 6.812, 10.293], [9.533, 9.768, 7.746], [7.346, 6.759, 16.804], [4.379, 6.017, 5.983], [7.986, 4.581, 13.827], [1.183, 1.844, 6.822], [1.607, 0.409, 10.91], [9.037, 5.121, 11.413], [7.998, 1.246, 12.087], [5.341, 3.475, 5.725], [5.636, 10.017, 9.258], [7.177, 7.369, 15.263], [3.704, 10.429, 7.499], [3.813, 7.754, 7.952], [4.232, 10.022, 11.463], [0.961, 4.03, 10.923], [9.352, 4.511, 7.39], [2.787, 3.875, 6.086], [1.538, 3.69, 14.44], [4.206, 8.718, 5.606], [7.874, 4.453, 12.242], [10.231, 10.049, 9.182], [0.058, 3.444, 13.845], [7.904, 0.806, 13.651], [6.755, 0.508, 11.359], [7.197, 1.58, 5.446], [7.199, 6.78, 9.272], [3.217, 4.297, 9.193], [6.159, 6.275, 14.651], [8.646, 0.603, 7.439], [3.762, 3.961, 10.683], [1.56, 3.396, 7.033], [2.054, 3.38, 8.579], [3.379, 7.17, 9.385], [2.525, 4.158, 13.211], [1.043, 7.578, 11.092], [3.182, 0.734, 11.047], [1.553, 7.048, 12.539], [7.62, 7.162, 7.745], [9.89, 1.242, 5.204], [4.726, 0.668, 8.529], [5.764, 9.853, 10.876], [3.345, 1.835, 12.231], [8.622, 8.436, 7.742], [0.073, 10.34, 10.732], [0.188, 6.541, 10.206], [3.824, 1.355, 9.682], [4.985, 3.906, 12.951], [9.582, 4.357, 8.986], [0.354, 4.46, 6.754], [0.11, 8.885, 11.459], [4.675, 0.869, 5.269], [4.265, 4.461, 6.438], [9.427, 0.772, 11.426], [3.661, 10.243, 5.874], [2.616, 5.79, 9.176], [8.454, 5.859, 7.161], [2.357, 8.1, 10.222], [5.608, 1.663, 7.606], [7.738, 2.858, 11.87], [6.298, 7.531, 6.858], [2.235, 4.939, 18.648], [6.43, 1.653, 22.794], [10.171, 0.688, 14.87], [4.992, 1.652, 21.268], [6.032, 1.757, 17.529], [10.248, 5.148, 21.264], [6.105, 10.401, 20.982], [8.875, 5.146, 22.732], [3.579, 6.908, 20.789], [10.242, 1.652, 21.265], [9.89, 3.713, 16.946], [4.99, 8.653, 21.274], [3.577, 10.405, 20.786], [7.578, 10.4, 22.366], [8.837, 3.392, 20.781], [3.337, 6.936, 18.684], [7.58, 6.9, 22.367], [7.581, 3.397, 22.364], [7.404, 1.667, 18.95], [9.975, 6.841, 17.128], [3.619, 8.657, 22.746], [0.717, 5.249, 17.367], [8.532, 7.964, 14.57], [8.83, 6.902, 20.782], [3.218, 0.007, 18.617], [8.727, 0.018, 18.622], [1.178, 8.652, 22.793], [9.989, 5.151, 19.119], [2.328, 6.902, 22.371], [8.713, 3.386, 18.634], [6.114, 3.4, 20.973], [9.887, 1.647, 19.061], [7.221, 3.45, 17.079], [3.395, 3.3, 18.742], [0.864, 3.4, 20.973], [6.436, 5.148, 22.794], [8.535, 10.053, 15.206], [7.496, 0.534, 16.675], [2.259, 1.743, 18.629], [2.33, 3.4, 22.368], [2.106, 2.435, 15.276], [2.199, 8.732, 18.888], [0.857, 6.902, 20.98], [4.67, 8.634, 19.144], [0.855, 10.403, 20.98], [8.643, 6.964, 18.643], [2.326, 10.403, 22.37], [8.871, 8.652, 22.737], [4.831, 10.49, 17.245], [5.821, 8.715, 17.466], [3.621, 1.652, 22.743], [3.586, 3.398, 20.785], [5.992, 5.136, 17.521], [6.106, 6.903, 20.983], [1.184, 5.149, 22.794], [10.242, 8.653, 21.266], [4.997, 5.149, 21.27], [7.465, 5.241, 18.863], [9.565, 9.696, 16.94], [9.983, 8.63, 19.135], [8.827, 10.403, 20.78], [4.757, 5.184, 19.138], [4.766, 1.663, 19.161], [6.431, 8.651, 22.796], [6.476, 8.834, 15.502], [6.606, 5.714, 11.721], [1.178, 1.655, 22.795], [4.731, 3.429, 17.188], [0.8, 8.59, 17.329], [1.408, 5.034, 15.397], [3.624, 5.151, 22.738], [8.871, 1.647, 22.739], [8.918, 2.942, 15.009], [1.992, 10.23, 16.872], [4.796, 5.954, 13.134], [1.986, 6.918, 17.197], [4.81, 6.924, 17.232], [0.855, 8.465, 15.192], [7.436, 8.738, 18.62], [0.201, 6.804, 14.167], [1.726, 0.34, 14.856], [6.419, 8.398, 11.275]]}, "structure_after_r2SCAN": {"cell_angstrom": [10.5, 10.5, 28.0], "elements": "Si O O Si Si Si Si O O Si Si O Si O O O O O O Si O O Si O O O O Si O Si O Si O O O O O O Si O O O Si O Si O Si Si O Si O Si Si O O Si O O O O O O O Si O Si O O O O O O O O O Hf Hf Hf O O O Hf O Hf O Hf O Hf Hf Hf O O O Hf O O Hf Hf O O Hf Hf O O O Hf O O Hf O O Hf O O O O O Hf Hf O O Hf O O Hf O O Hf Hf O O O O O O O O O O O Hf O O O Bi O Bi O O O O Bi Bi O", "tags": "0001100000110101011101100110010111110111010011111000110111100100101010101212122222122221221121121121212111221112112121221122122221112112112111221111111111", "positions_angstrom": [[0.76, 0.581, 5.897], [4.452, 4.374, 8.063], [8.65, 3.185, 6.786], [3.548, 3.493, 12.179], [10.318, 4.974, 10.344], [4.683, 7.5, 6.596], [5.706, 1.906, 5.989], [0.191, 9.733, 6.603], [2.17, 0.05, 5.244], [8.631, 1.666, 6.197], [6.281, 6.982, 10.562], [4.678, 6.876, 10.308], [9.533, 9.768, 7.746], [7.259, 7.072, 16.681], [4.379, 6.017, 5.983], [7.867, 4.652, 13.728], [1.183, 1.844, 6.822], [1.594, 0.443, 10.902], [9.027, 5.236, 11.369], [7.971, 1.372, 11.972], [5.341, 3.475, 5.725], [5.608, 10.0, 9.253], [7.078, 7.628, 15.123], [3.704, 10.429, 7.499], [3.813, 7.754, 7.952], [4.23, 10.088, 11.483], [0.986, 4.139, 10.915], [9.352, 4.511, 7.39], [2.787, 3.875, 6.086], [1.456, 3.922, 14.336], [4.206, 8.718, 5.606], [7.834, 4.55, 12.138], [10.233, 10.056, 9.174], [-0.02, 3.706, 13.733], [7.825, 1.018, 13.547], [6.746, 0.58, 11.271], [7.197, 1.58, 5.446], [7.172, 6.823, 9.266], [3.204, 4.317, 9.183], [6.1, 6.477, 14.548], [8.646, 0.603, 7.439], [3.793, 3.998, 10.658], [1.56, 3.396, 7.033], [2.054, 3.38, 8.579], [3.352, 7.197, 9.374], [2.517, 4.308, 13.148], [1.024, 7.631, 11.033], [3.167, 0.781, 11.039], [1.566, 7.107, 12.471], [7.62, 7.162, 7.745], [9.89, 1.242, 5.204], [4.726, 0.668, 8.529], [5.75, 9.9, 10.872], [3.28, 1.903, 12.214], [8.622, 8.436, 7.742], [0.056, 10.383, 10.717], [0.169, 6.61, 10.133], [3.828, 1.376, 9.674], [4.944, 3.949, 12.945], [9.582, 4.357, 8.986], [0.354, 4.46, 6.754], [0.087, 8.929, 11.452], [4.675, 0.869, 5.269], [4.265, 4.461, 6.438], [9.41, 0.838, 11.375], [3.661, 10.243, 5.874], [2.607, 5.811, 9.161], [8.454, 5.859, 7.161], [2.327, 8.16, 10.162], [5.608, 1.663, 7.606], [7.718, 2.969, 11.698], [6.298, 7.531, 6.858], [2.144, 5.22, 18.499], [6.327, 1.961, 22.636], [10.097, 0.89, 14.676], [4.889, 1.96, 21.111], [5.945, 2.05, 17.368], [10.144, 5.455, 21.106], [6.001, 10.709, 20.824], [8.772, 5.454, 22.575], [3.475, 7.215, 20.631], [10.139, 1.959, 21.108], [9.814, 3.999, 16.817], [4.886, 8.961, 21.116], [3.473, 10.713, 20.628], [7.474, 10.708, 22.208], [8.733, 3.7, 20.623], [3.254, 7.227, 18.527], [7.477, 7.208, 22.209], [7.478, 3.705, 22.206], [7.305, 1.96, 18.792], [9.886, 7.13, 16.976], [3.516, 8.965, 22.588], [0.625, 5.539, 17.236], [8.441, 8.209, 14.442], [8.727, 7.21, 20.624], [3.131, 0.296, 18.455], [8.635, 0.319, 18.462], [1.075, 8.96, 22.636], [9.897, 5.46, 18.97], [2.224, 7.21, 22.213], [8.616, 3.686, 18.481], [6.01, 3.708, 20.815], [9.789, 1.948, 18.904], [7.144, 3.74, 16.931], [3.305, 3.587, 18.58], [0.761, 3.707, 20.816], [6.333, 5.456, 22.636], [8.445, 10.273, 15.075], [7.4, 0.784, 16.538], [2.172, 2.03, 18.483], [2.226, 3.708, 22.21], [1.972, 2.661, 15.194], [2.109, 9.023, 18.744], [0.753, 7.21, 20.822], [4.58, 8.939, 18.986], [0.751, 10.711, 20.822], [8.555, 7.27, 18.489], [2.222, 10.711, 22.212], [8.768, 8.96, 22.579], [4.745, 10.782, 17.087], [5.736, 9.017, 17.316], [3.517, 1.96, 22.585], [3.482, 3.706, 20.627], [5.908, 5.429, 17.366], [6.002, 7.211, 20.825], [1.08, 5.457, 22.636], [10.138, 8.96, 21.108], [4.893, 5.457, 21.112], [7.371, 5.54, 18.712], [9.501, 9.994, 16.789], [9.892, 8.929, 18.979], [8.724, 10.71, 20.622], [4.666, 5.484, 18.978], [4.679, 1.968, 19.0], [6.328, 8.959, 22.639], [6.361, 9.087, 15.333], [6.565, 5.754, 11.661], [1.075, 1.963, 22.637], [4.643, 3.73, 17.024], [0.724, 8.875, 17.181], [1.354, 5.292, 15.268], [3.521, 5.459, 22.581], [8.767, 1.954, 22.581], [8.876, 3.119, 14.913], [1.923, 10.499, 16.715], [4.72, 6.003, 13.061], [1.898, 7.201, 17.056], [4.723, 7.225, 17.08], [0.806, 8.708, 15.035], [7.344, 9.044, 18.471], [0.141, 7.022, 14.048], [1.646, 0.579, 14.692], [6.401, 8.447, 11.284]]}, "run_times": ["melt and quench of 2 cells with the learned potential PET-MAD, 64 runs (154 atoms): 1,754 to 5,091 s each on 4 vCPUs (AMD EPYC, Intel Xeon).", "r²SCAN relaxation, 128 runs (154 atoms): 95 to 1,143 s each on 16 vCPUs (AMD EPYC, Intel Xeon).", "HSE06 single point, 4 runs (154 atoms): 344 to 1,081 s each on 16 vCPUs (AMD EPYC, Intel Xeon)."]}